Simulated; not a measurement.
{"film": "amorphous InGaZnO₄ (cooled at 270 K/ps)", "defect": "one added H", "method": "Plane-wave PAW DFT in VASP 6.6.1, with the potentials In_d, Ga_d_GW, Zn, O and H, at 450 eV, in a periodic amorphous cell of about 72 metal atoms, made self-consistent at the one k-point (¼, ¼, ¼). Each run begins with a rough one in PBEsol, which in a charged cell gives a BRMIX warning, as it starts from neutral atoms. Every run is a single point at a structure that r²SCAN relaxed in our DFT code, in a cell that a learned potential had quenched. A defect's structure is a minimum from a search about one site. It needn't be the lowest there, nor its charge the stable one. The cell has one defect for about 100 O, and a uniform background cancels any charge. Its O are matched to the perfect film's by the least movement, which also names any vacant site, and a distance from the defect is from the nearest of that site and its H. r²SCAN and LAK are meta-GGAs, and HSE06 is a screened hybrid. A shift is a core electron's binding energy, as XPS sees it, less its element's mean in the perfect cell. An initial-state shift has no hole, and is that of the depth of r²SCAN's 1s level, for the metals too. A shift with the hole comes from the cost in total energy of taking an electron from one atom's O 1s, In 3d, Ga 2p or Zn 2p shell and out of the cell, while the valence electrons relax, without spin, and the atoms and the other core electrons are held. That cost less the 1s level's depth is set against its mean over eight O, or two atoms of that metal, drawn at random from the perfect cell, and the difference is added to the initial-state shift. A defect's cell is aligned with the perfect one on the levels of the half of the atoms that lie furthest from the defect. The atoms described are any hydroxyl's O, the nearest metal to any H on metal and, where electrons are trapped, the nearby metal or pair of metals whose spheres gain most s electrons in r²SCAN. Beside an H, those must also match the metals that hold the electrons in our DFT code. If that leaves no O or no metal, the most changed one is added, which is that within 4 Å whose 1s level the defect moves most, up or down. In, Ga and Zn count as bonded to O within 2.65, 2.35 and 2.5 Å, and to H within 2.45, 2.2 and 2.25, and H to O within 1.3.", "film's_making": "The film is modelled by 8 cubic, periodic and stoichiometric cells of 168 atoms, with no surface and no hydrogen of their own. A learned potential cooled each from a melt, at 270 K/ps from 1,900 to 700 K, at no pressure. r²SCAN relaxed the cells to zero pressure, though a cube keeps a shear stress of about 1 GPa, and aged them: it put a vacancy (neutral, and +2) or a proton at each O, or a hydride beside each metal atom, relaxed, undid that and relaxed again, and kept any form that was over 0.04 eV lower with no O–O or metal–metal bond. A wider search can still find lower ones. A sputtered or ALD film isn't made so, and its structure may differ.", "known_errors": "An initial-state shift can have the wrong sign beside a defect: in our first 450 or so defects, r²SCAN's hole added 0.4 to 1.0 eV at a hydroxyl, and took 0.3 to 1.0 eV from a metal with trapped electrons, 0.2 ± 0.1 from a hydride's metal and 0.1 ± 0.2 from an O beside a vacancy. Beside a charged defect that was alone, with no free carriers, the shifts would be roughly 0.2 eV higher for each positive charge and lower for each negative one, which can be 100% of them, and that isn't added. The few drawn atoms leave the zero of the shifts with a hole unsure by about 0.04 eV, or 8% of a shift of 0.5 eV. In five defects' cells, a cutoff of 600 eV or four k-points moved r²SCAN's shifts by at most 0.01 eV, or 2% of their mean size. Between gases, such shifts were within about 5% of those of PySCF with all electrons, though each metal had only two or three gases. No larger cell was tried, and no second code has repeated a film.", "lab_check": "Against hydroxyls' measured O 1s shifts in eight crystalline hydroxides and oxyhydroxides, r²SCAN's were 14% (0.16 eV) off on average, mostly too small, which passes our bar of 25%. LAK's and HSE06's were 12% off. In amorphous InGaZnO₄, ZnGa₂O₄ and ZnAl₂O₄, seven separations of O 1s from a metal's line, less the same in that metal's own oxide, were 92% (0.23 eV) off in r²SCAN, which misses that bar, though the sources themselves scatter by 0.1 to 0.3 eV. The shifts of metal–metal bonds in GaSe and InSe had the right sign and were 33% too small, but are too few for a test. No shift at a vacancy or a hydride was checked.", "series": "XPS shifts: added H atoms in amorphous InGaZnO₄ (cooled at 270 K/ps)", "cell": {"name": "cell 2, site 146, from a search of the whole cell", "atoms_with_no_defect": "In24 Ga24 Zn24 O96", "side_Å": 13.05, "film's_density_g/cm³": 5.75}, "charge": "−1", "hydrogen_is": "a hydroxyl", "atoms_within_4_Å_of_the_defect_or_described_below,_by_their_numbers_in_this_cell,_xyz_in_Å": "H 168: 0.00 0.00 0.00; O 88: 0.30 0.37 0.88; O 145: -0.13 -0.01 -1.61; In 4: 2.22 0.89 0.06; In 21: -1.28 1.99 1.12; Zn 63: -0.20 -0.69 2.55; O 125: -2.18 -1.57 -0.58; Zn 69: -0.51 -2.71 0.06; O 163: 2.43 -1.02 -0.88; Ga 32: -1.71 -0.79 -2.18; O 92: 0.01 -2.41 1.84; Zn 64: -0.66 1.68 -2.54; O 146: -2.03 0.17 2.43; In 5: 1.55 -0.39 -2.79; Zn 59: -3.10 -0.73 1.02; O 131: 1.69 2.89 0.44; O 129: 0.22 -2.94 -1.72; O 80: 2.29 1.74 -1.92; O 97: -2.50 0.91 -2.52; O 160: -3.60 1.09 0.47", "about_this_form": ["Unlike most, this form came from a search of the whole cell, and its H lies within 3.5 Å of the site.", "In r²SCAN this form's highest filled level lies over the conduction edge or within 0.3 eV of it, so in a larger cell the band may take its electrons.", "Its H is bonded as at charge +1, and metals nearby trap the two further electrons. Except in Ga-rich films with no In, such forms nearly always lie over their site's form at +1 in HSE06, even with the Fermi level at the conduction edge.", "The film doesn't go back once this defect is undone, so its changes include a lasting rearrangement."], "atoms": [{"line": "O 1s of atom 88", "is": "a hydroxyl's O", "neighbours_(and_how_many_O_each_metal_has)": "Zn at 2.04 Å (4 O), In at 2.15 Å (5 O), In at 2.28 Å (4 O); H at 1.005 Å", "from_the_defect_Å": 1.01, "in_the_perfect_film": "Zn at 1.94 Å (4 O), In at 2.05 Å (5 O), In at 2.06 Å (5 O)", "moved_from_there_Å": 0.29, "initial-state_shift_in_r²SCAN_eV": 0.59, "of_which_the_change_from_the_perfect_film_eV": 1.26, "shift_with_the_hole_eV": {"r²SCAN": 0.89, "LAK": 0.96, "HSE06": 0.86}}, {"line": "In 3d of atom 21", "is": "a metal with a share of the trapped electrons", "neighbours": "O at 2.16, 2.28, 2.37 and 2.57 Å; nearest metal Zn at 2.99 Å", "from_the_defect_Å": 2.62, "in_the_perfect_film": "O at 2.05, 2.05, 2.11, 2.20 and 2.39 Å; nearest metal Zn at 3.03 Å", "moved_from_there_Å": 0.39, "s_electrons_gained_in_r²SCAN": 0.27, "initial-state_shift_in_r²SCAN_eV": 0.14, "of_which_the_change_from_the_perfect_film_eV": 0.13, "shift_with_the_hole_eV": {"r²SCAN": -0.58, "LAK": -0.55, "HSE06": -0.69}}], "other_atoms_within_4_Å": {"columns": "the atom (and its neighbours), its distance from the defect in Å, its initial-state shift in r²SCAN, and the change in that from the perfect film, in eV", "rows": ["O 145 (InGaZn) 1.62 -0.23 0.28", "In 4 (5 O) 2.40 0.06 0.36", "Zn 63 (4 O) 2.65 -0.48 0.14", "O 125 (InGaZn2) 2.75 0.20 -0.07", "Zn 69 (4 O) 2.76 -0.18 0.04", "O 163 (In3Zn) 2.78 -0.27 0.11", "Ga 32 (4 O) 2.88 -0.08 0.10", "O 92 (InZn2) 3.03 -0.34 -0.14", "Zn 64 (4 O) 3.12 -0.02 0.05", "O 146 (InGaZn2) 3.17 0.25 -0.11", "In 5 (6 O) 3.22 0.09 0.16", "Zn 59 (4 O) 3.34 0.00 -0.29", "O 131 (InGaZn) 3.38 -0.18 0.30", "O 129 (InZn2) 3.42 -0.53 0.01", "O 80 (In2GaZn) 3.46 -0.11 0.15", "O 97 (InGaZn2) 3.66 0.09 -0.01", "O 160 (InGaZn2) 3.79 0.26 -0.57"]}, "initial-state_shifts_in_r²SCAN_of_the_cell's_95_O_other_than_a_hydroxyl's": {"mean_change_from_the_perfect_film_of_the_10_within_4_Å_eV": -0.01, "greatest_eV": {"here": 0.85, "at_the_same_sites_in_the_perfect_film": 0.89}, "number_over_+0.8_eV": {"here": 1, "at_the_same_sites_in_the_perfect_film": 3}}, "rough_addition_to_the_shifts_beside_the_defect_if_it_were_alone,_with_no_background_or_free_carriers,_as_a_point_charge_in_the_film's_calculated_static_permittivity_eV": -0.21, "mean_seconds_for_one_hole_on_16_vCPUs,_with_the_last_two_starting_from_r²SCAN's_orbitals": {"the start in PBEsol": 257, "r²SCAN": 386, "LAK": 443, "HSE06": 2191}, "run_times": ["r²SCAN ground state, with core levels and field gradients, in VASP, 2 runs (168 to 169 atoms): 799 to 833 s each on 16 vCPUs (AMD EPYC).", "single points with a core hole in r²SCAN, then LAK, then HSE06, in VASP, 2 runs (169 atoms): 3,257 to 3,302 s each on 16 vCPUs (Intel Xeon).", "LAK ground state, with core levels and field gradients, in VASP (169 atoms): 653 s on 16 vCPUs (Intel Xeon).", "HSE06 ground state, with core levels and field gradients, in VASP (169 atoms): 3,172 s on 16 vCPUs (AMD EPYC)."]}